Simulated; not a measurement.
{"formula": "K2CaMg5Si8O22(OH)2", "space_group": "C2", "property": "orbital make-up of the electronic states", "method": {"name": "r²SCAN, with Löwdin's projections of the states", "program": "our DFT code", "known_error": "In our tests on 61 crystals, our DFT code and VASP agreed within 0.05 eV on a centre and 1 point on a share nine times in ten, but another choice of orbitals often changes a share by 10 to 60% of itself, and typically moves a centre by 0.1 eV, or by 0.3 for an early metal's d and 0.7 for a metal's p."}, "notes": ["Our DFT code projects the states on free atoms' orbitals, made orthogonal by Löwdin's method, and our own script averages over energy, so counts and shares are approximate.", "A shell's centre is the mean energy of the middle 80% of its filled states, over all its element's atoms, and its marks are the means around their 10% and 90% points. Its count includes its share of the bonds, so a formally empty shell has one too.", "What a shell has below the lowest energy that is counted, as in the 2s bands of N, O and F, is left out, so its count can be short.", "Energies are from the valence-band top, and states are counted down to −12 eV, or −17 for K 3p. A shell may have gaps between its marks, so its centre is a mean and needn't be a level. Weight in a distant band can pull a mark far out, and the centre too.", "The shares of the highest filled and the lowest empty state are means over any states that are degenerate with them. Those within 0.3 eV can differ, since a flatter band nearby can outweigh that state.", "The empty d shell of Ca is projected on for the shares, and not for the counts.", "The d shell of Ca is wide enough to take in part of the neighbours' states, so its weight in the filled states can be too high.", "The remaining notes are on the crystal's structure and ground state.", "The gap in r²SCAN is typically 20 to 30% too narrow, by our tests."], "caution": "Some of these results are doubtful; see the notes after them.", "structure": {"cell": {"a": 10.192, "b": 18.083, "c": 5.279, "beta": 105.39}, "sites": [["K", "2a", 0, 0, 0], ["K", "2b", 0, 0.2115, 0.5], ["Ca", "2a", 0, 0.4364, 0], ["Mg", "2a", 0, 0.6269, 0], ["Mg", "2a", 0, 0.805, 0], ["Mg", "2b", 0, 0.5375, 0.5], ["Mg", "2b", 0, 0.7169, 0.5], ["Mg", "2b", 0, 0.8965, 0.5], ["H", "4c", 0.2012, 0.7154, 0.2654], ["Si", "4c", 0.2159, 0.3866, 0.6887], ["Si", "4c", 0.2219, 0.044, 0.6873], ["Si", "4c", 0.2276, 0.3014, 0.1957], ["Si", "4c", 0.2318, 0.1317, 0.1936], ["O", "4c", 0.1039, 0.7149, 0.2167], ["O", "4c", 0.1059, 0.6295, 0.7192], ["O", "4c", 0.1101, 0.8031, 0.7207], ["O", "4c", 0.113, 0.5428, 0.2255], ["O", "4c", 0.122, 0.8808, 0.2332], ["O", "4c", 0.1347, 0.4612, 0.7033], ["O", "4c", 0.1478, 0.9675, 0.6818], ["O", "4c", 0.1545, 0.3469, 0.3912], ["O", "4c", 0.1591, 0.3316, 0.8979], ["O", "4c", 0.1662, 0.088, 0.4003], ["O", "4c", 0.1719, 0.1022, 0.8932], ["O", "4c", 0.1731, 0.2161, 0.1959]], "relaxed_in": "r²SCAN", "starting_structure": "a calculated one from the Materials Project"}, "values": {"filled_shells": {"K 3p": {"electrons_per_atom": 6.0, "centre_eV": -11.22, "lower_mark_eV": -12.0, "upper_mark_eV": -10.5}, "H 1s": {"electrons_per_atom": 0.3, "centre_eV": -5.67, "lower_mark_eV": -6.5, "upper_mark_eV": -3.8}, "Si 3p": {"electrons_per_atom": 0.9, "centre_eV": -4.76, "lower_mark_eV": -7.4, "upper_mark_eV": -2.0}, "O 2p": {"electrons_per_atom": 5.3, "centre_eV": -2.87, "lower_mark_eV": -6.2, "upper_mark_eV": -0.7}}, "shares_within_0.3_eV_of_the_valence_band_top_percent": {"O 2p": 95, "Si 3p": 2, "the rest": 3}, "shares_within_0.3_eV_of_the_conduction_band_bottom_percent": {"H 1s": 8, "O 2p": 5, "Si 3p": 1, "Ca 3d": 1, "the rest": 86}, "shares_of_the_highest_filled_state_percent": {"O 2p": 96, "Si 3p": 2, "the rest": 2}, "shares_of_the_lowest_empty_state_percent": {"H 1s": 7, "O 2p": 3, "Ca 3d": 1, "the rest": 89}}, "ground_state": {"method": "r²SCAN", "program": "our DFT code", "energy_above_hull_meV_per_atom": 0, "magnetic_order": "none"}, "notes_on_the_results": {"notes": ["The highest energy at which K 3p holds most of the states is −10.44 eV, and the next band begins 1.05 eV above that.", "The rest of the states lies in shells that aren't named, such as most elements' outer s, or in no orbital, as between the atoms. At the conduction-band bottom it is so large that the named shells are a poor description. Most metals' empty p shells aren't projected on, so their neighbours' counts and shares take in part of that weight.", "The remaining notes are on the crystal's structure and ground state.", "The crystal's relaxation began in space group P1 with 42 atoms in the primitive cell, and ended within 0.03 Å of the higher symmetry of space group C2."]}, "run_times": {"this_property": ["Our DFT code, r²SCAN single point with density of states, 2 runs (42 atoms, 45 k-points, 462-point k-mesh for the density of states): 5.8 to 6.5 min each on 16 vCPUs (Intel Xeon).", "Of these, the runs added for the analysis of the shells (methods run: r²SCAN) used 92 vCPU-minutes.", "Of these, the runs added for the analysis of the band edges (methods run: r²SCAN) used 1.7 vCPU-hours.", "A calculation may also rest on runs that weren't added for it."]}}